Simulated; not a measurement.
{"formula": "BiIn3S4", "space_group": "Cc", "property": "point defect", "of": {"defect": "S on Bi's site"}, "method": {"name": "r²SCAN+rVV10 supercell at one k-point, searched from several starting structures in PBEsol, corrected for its size, and set against HSE06's band edges", "program": "VASP 6.6.1, with our DFT code for the band edges and the permittivity, and pydefect 0.10.1 for the correction", "known_error": "This sort of defect wasn't checked systematically, but donors' levels deeper than 0.1 eV were 0.4 eV from measured ones on average, and anion vacancies' 0.6 eV; formation energies were 0.5 eV off for Schottky and Frenkel pairs, nearly all in halides, and a like calculation of neutral oxygen vacancies was 0.8 eV off."}, "notes": ["Charges from +1 to −1 were calculated, in a supercell of 48 atoms whose images lie 10.4 Å apart. There, at one mean-value k-point, away from Γ, VASP relaxed eleven defect structures with PBEsol, and then, with r²SCAN+rVV10, the best at each charge that the defect held. A relaxation stops, often at its first step in the second functional, once it is predicted to gain under 4 meV more in the first or 8 meV in the second, and that gain is counted. One that runs out of steps may have up to 50 meV left. The size correction (after Kumagai and Oba) uses a static permittivity of 15 to 21 by axis.", "Only the nearest neighbours are listed, so longer bonds may be left out.", "The remaining notes are on the crystal's structure and ground state.", "With spin–orbit coupling a gap in r²SCAN+rVV10 is usually too narrow, so it needn't be nearer the real one than the gap without."], "caution": "Some of these results are doubtful; see the notes after them.", "values": {"host_band_gap_eV": 1.2, "stable_charges": [1, -1], "transition_levels": [{"charges": "+1/-1", "above_valence_band_eV": 0.98, "below_conduction_band_eV": 0.22}], "formation_energy_with_fermi_level_at_valence_band_top_eV": {"+1": 0.18, "-1": 2.14}, "formation_energy_with_fermi_level_in_mid_gap_eV": 0.78, "growth_for_these_energies": {"favours_the_defect": "most", "chemical_potentials_from_elements_at_0_K_eV": {"S": -1.0, "Bi": 0.0}, "in_equilibrium_with": ["the phases into which the crystal would decompose, in its place", "elemental Bi", "solid In₂S₃ from the Materials Project", "solid BiInS (structure by analogy)"]}, "opposite_growth": {"chemical_potentials_from_elements_at_0_K_eV": {"S": -1.04, "Bi": -0.02}, "in_equilibrium_with": ["the phases into which the crystal would decompose, in its place", "solid In₂S₃ from the Materials Project", "solid BiInS (structure by analogy)", "solid InS from the Materials Project"], "adds_to_formation_energy_eV": 0.02}}, "structure": {"cell": {"a": 13.401, "b": 7.148, "c": 8.696, "beta": 102.54}, "sites": [["Bi", "4a", 0, 0.0901, 0], ["In", "4a", 0.0297, 0.3911, 0.7802], ["In", "4a", 0.278, 0.0822, 0.6333], ["In", "4a", 0.3022, 0.3843, 0.287], ["S", "4a", 0.1734, 0.3974, 0.6315], ["S", "4a", 0.1995, 0.0974, 0.3321], ["S", "4a", 0.3701, 0.2204, 0.0705], ["S", "4a", 0.453, 0.2276, 0.7365]], "relaxed_in": "r²SCAN+rVV10", "starting_structure": "a calculated one from the Alexandria database"}, "ground_state": {"method": "r²SCAN+rVV10", "program": "our DFT code", "energy_above_hull_meV_per_atom": 118, "magnetic_order": "none"}, "notes_on_the_results": {"notes": ["Aligned by the mean electrostatic potential, HSE06's valence-band top lies 0.22 eV below r²SCAN+rVV10's, and its conduction-band bottom 0.09 eV above r²SCAN+rVV10's, whose gap is 0.89 eV with the supercell's settings. These values leave out spin–orbit coupling, which narrows the ground state's gap by 0.13 eV. Unless it is said below, a deep level stays put while those edges move, so its depth changes by that edge's shift.", "The level (+1/−1) takes more than one electron at once (negative U), and there the charge 0 lies 0.21 eV higher by a hydrogen-like estimate.", "At a charge of +1, it has 1 S at 2.07 Å and 2 In at 2.66 Å, where Bi had 1 S at 2.62 Å and 2 In at 2.89 to 2.96 Å, and lies 0.7 Å off the site. At a charge of −1, it has 2 In at 2.42 Å, where Bi had 1 S at 2.62 Å and 2 In at 2.89 to 2.96 Å (of which 1 S is now 3.26 Å away), and lies 0.8 Å off the site.", "These energies put the crystal 118 meV per atom above its competing phases of other formulas, so it is taken as level with them, which narrows the chemical potentials' range or fixes them.", "No growth is in equilibrium with so unstable a crystal. Its own atoms' chemical potentials are on average 0.12 eV higher than those that are used, and one element's may be many times that, which would shift the formation energies, but not the levels.", "The remaining notes are on the crystal's structure and ground state.", "Spin–orbit coupling narrows the gap in r²SCAN+rVV10 little, if at all. In our tests on such compounds of Pb, Bi or Po, that gap was typically 20 to 30% narrower than HSE06's, which may itself be too wide."]}, "run_times": {"this_property": ["Our DFT code, r²SCAN single point, 2 runs (16 atoms): 21 s (30 k-points) and 37 s (120 k-points) on 4 vCPUs (Intel Xeon).", "Our DFT code, r²SCAN single point with band energies, 3 runs (16 atoms): from 15 s (48 k-points, bands at 4 k-points) to 47 s (72 k-points, bands at 22 k-points) on 4 vCPUs, summing to 1.8 min.", "Our DFT code, HSE06 single point with band energies (16 atoms, 36 k-points, bands at 1 k-point): 1.9 min on 16 vCPUs (AMD EPYC).", "Our DFT code, r²SCAN DFPT Γ-point phonons, permittivity and Born charges with their ground state (16 atoms, 72 k-points, 180-point k-mesh for the density and further k-points of its own for the field's response): 5.4 min on 16 vCPUs (Intel Xeon).", "pydefect, finite-size charge corrections, 10 runs: 2 to 3 s each on 4 vCPUs, summing to 23 s.", "Its runs, timed or not, include those on the perfect crystal, and any on an element, but not those behind its hull of competing phases."]}}